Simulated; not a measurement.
{"formula": "MgZn2O3", "space_group": "Cc", "property": "surface energy and band edges", "of": {"face": "(0 1 0)", "termination": "MgZnO2, with Zn2O2 at 1.61 Å beneath it as cut"}, "method": {"name": "r²SCAN on a slab, with HSE06 for the band edges that are marked so", "program": "dft", "known_error": "In our tests on ten faces, ionisation energies were on average 0.4 eV off in HSE06 and 0.8 in r²SCAN, and up to 1.1 and 1.7 too low (MgO), and seven faces' affinities 0.3 and 0.4 eV off on average, and up to 0.9 and 1.2; the surface energy is untested."}, "notes": ["The cut breaks 6.8 Mg–O (1.96 Å) and 6.8 Zn–O (1.98 Å) bonds per nm², for the two new faces together.", "The slab is bare and stoichiometric. A learned potential (PET-OMat) chose its cut and starting positions, from which r²SCAN relaxed it, with its middle held. A reconstruction may have been missed.", "The remaining notes are on the crystal's structure and ground state.", "The gap of an oxide of Zn, Cd, In or tetravalent Sn in r²SCAN is often half the real one."], "values": {"surface_energy_J_per_m2": 1.33, "ionisation_energy_eV": 5.79, "electron_affinity_eV": 3.76, "ionisation_energy_hse06_eV": 6.63, "electron_affinity_hse06_eV": 3.37, "gap_at_face_eV": 2.03, "tensile_surface_stress_averaged_over_directions_N_per_m": -0.6, "outer_atoms_move_out_from_slab_middle_A": {"Mg": -0.12, "O": -0.01, "Zn": -0.25}}, "structure": {"cell": {"a": 5.576, "b": 9.65, "c": 5.587, "beta": 109.62}, "sites": [["Mg", "4a", 0, 0.0844, 0], ["Zn", "4a", 0.0005, 0.2495, 0.5022], ["Zn", "4a", 0.0031, 0.4174, 0.0023], ["O", "4a", 0.3742, 0.0837, 0.1265], ["O", "4a", 0.377, 0.25, 0.6264], ["O", "4a", 0.3783, 0.4184, 0.1275]], "relaxed_in": "r²SCAN", "starting_structure": "a calculated one from the Alexandria database", "slab": {"atoms": 60, "thickness_A": 24.1, "surface_cell": {"a": 5.58, "b": 5.59, "gamma": 109.6}}}, "ground_state": {"method": "r²SCAN", "program": "dft", "energy_above_hull_meV_per_atom": 47, "magnetic_order": "none"}, "notes_on_the_results": {"notes": ["Another cut of this face gives 1.25 J/m², as the mean of its two sides."]}, "run_times": {"this_property": ["The learned potential PET-OMat, first guess at the structure, which DFT may not use (12 atoms): 6 s on 4 vCPUs (AMD EPYC).", "The learned potential PET-OMat, screening and relaxations of candidate slabs, 3 runs (at most 128 atoms): from 43 s (1 face) to 6.1 min (15 faces) on 16 vCPUs, summing to 8.0 min.", "r²SCAN single point, 12 runs (cell with vacuum): from 14 s (36 atoms, 16 k-points) to 1.9 min (132 atoms, 9 k-points) on 16 vCPUs, summing to 9.3 min.", "r²SCAN single point, 6 runs: from 15 s (12 atoms, 80 k-points) to 48 s (36 atoms, 16 k-points, cell with vacuum) on 4 vCPUs, summing to 2.7 min.", "r²SCAN relaxation in a fixed cell, 8 runs (cell with vacuum, 4 steps): from 13 s (36 atoms, 9 k-points) to 59 s (132 atoms, 4 k-points) on 16 vCPUs (AMD EPYC), summing to 3.9 min.", "r²SCAN single point with band energies, 4 runs (cell with vacuum): from 58 s (60 atoms, 16 k-points, bands at 38 k-points) to 2.1 min (132 atoms, 9 k-points, bands at 14 k-points) on 16 vCPUs (AMD EPYC), summing to 6.1 min.", "r²SCAN single point with band energies, 2 runs (12 atoms, bands at 1 k-point): 11 s (4×4×4 k-mesh) and 11 s (60 k-points) on 4 vCPUs (AMD EPYC).", "HSE06 single point (12 atoms, 4×4×4 k-mesh): 10 s on 16 vCPUs (AMD EPYC).", "HSE06 single point, 4 runs (cell with vacuum): from 40 s (36 atoms, 9 k-points) to 2.5 min (84 atoms, 4 k-points) on 16 vCPUs, summing to 6.0 min.", "Together these used 9.1 vCPU-hours.", "These runs were for 4 cuts of its faces together."]}}